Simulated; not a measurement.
{"formula": "Ba2Mg(BO3)2", "space_group": "R-3m", "property": "electric field gradients and quadrupole couplings", "method": {"name": "r²SCAN", "program": "dft", "known_error": "In our tests on 74 crystals, 83 quadrupole couplings of various elements lay typically 10% from the measured ones, and within 25% four times in five, though small ones can be far off."}, "notes": ["The gradients are for atoms at rest. Vzz is the tensor's principal value of largest size. A coupling is the size of eQVzz/h, for the isotope's tabulated quadrupole moment Q (Stone, IAEA, INDC(NDS)-0833, 2021).", "The remaining notes are on the crystal's structure and ground state.", "The gap in r²SCAN is typically 20 to 30% too narrow, by our tests."], "values": {"sites": {"Ba": {"Vzz_1e21_V_per_m2": 18.4, "asymmetry": 0.0, "isotope": "137Ba", "quadrupole_coupling_size_MHz": 105, "highest_NQR_line_MHz": 52.4}, "Mg": {"Vzz_1e21_V_per_m2": 0.24, "asymmetry": 0.01, "isotope": "25Mg", "quadrupole_coupling_size_MHz": 1.16, "highest_NQR_line_MHz": 0.349}, "B": {"Vzz_1e21_V_per_m2": 2.65, "asymmetry": 0.0, "Vzz_axis": "along c", "isotope": "11B", "quadrupole_coupling_size_MHz": 2.6, "highest_NQR_line_MHz": 1.3}, "O": {"Vzz_1e21_V_per_m2": -6.61, "asymmetry": 0.67, "isotope": "17O", "quadrupole_coupling_size_MHz": 4.09, "highest_NQR_line_MHz": 1.14}}}, "structure": {"cell": {"a": 5.352, "c": 16.565}, "sites": [["Ba", "6c", 0, 0, 0.2238], ["Mg", "3a", 0, 0, 0], ["B", "6c", 0, 0, 0.4101], ["O", "18h", 0.1495, 0.8505, 0.5908]], "relaxed_in": "r²SCAN", "starting_structure": "a calculated one from the Open Quantum Materials Database"}, "ground_state": {"method": "r²SCAN", "program": "dft", "energy_above_hull_meV_per_atom": 0, "magnetic_order": "none"}, "notes_on_the_results": {"notes": ["By Löwdin's projections, B's p orbital along the axis of Vzz holds 0.56 electrons, and the two across it 0.65 each on average. These counts move charge from anions to cations, so they compare only between sites with like neighbours, and to about 0.03 electron. In our tests an imbalance of under 0.2 electron followed the gradient poorly.", "The remaining notes are on the crystal's structure and ground state.", "The crystal's relaxation began in space group C2/m with 11 atoms in the primitive cell, and ended within 0.03 Å of the higher symmetry of space group R-3m."]}, "run_times": {"this_property": ["r²SCAN single point with electric field gradients (11 atoms, 288 k-points): 13 s on 4 vCPUs (AMD EPYC).", "r²SCAN single point (11 atoms, 288 k-points): 19 s on 4 vCPUs (AMD EPYC).", "Together these used 2.1 vCPU-minutes."]}}